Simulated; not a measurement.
{"property": "capture of carriers at a defect's level", "host": "SiGe, ordered as zinc blende (the real alloy is random)", "formula": "SiGe", "space_group": "F-43m", "defect": "B on a site of Si next to a vacancy of Si", "symbol": "B_Si–v_Si", "level": "(0/-1)", "series": ["Capture at the levels of B_Si–v_Si in SiGe, ordered as zinc blende (the real alloy is random)", "Capture at the (0/-1) level of B_Si in SiGe, ordered as zinc blende (the real alloy is random), alone and with a neighbouring defect", "Capture at the (0/-1) level of v_Si in SiGe, ordered as zinc blende (the real alloy is random), alone and with a neighbouring defect"], "method": "Every value is calculated by DFT, and not measured, in our plane-wave PAW DFT code. Each is under its method's name: the screened hybrid HSE06; DD-r²SCAN, which is r²SCAN with a share of 1/ε∞ = 0.081 of unscreened exact exchange; the middle-range hybrid HISS; or plain r²SCAN, whose gap is too narrow. The cell has 216 sites, on r²SCAN's lattice, with a shifted 2×2×2 k-mesh and smooth cutoffs centred on 360 eV (HSE06 and HISS) and 390 eV (DD-r²SCAN and r²SCAN). The defect's runs and the band edges take large frozen cores for Ge. Each charge's start came from a search of many sites, shapes and spins in r²SCAN and HSE06, on an earlier build. HSE06 relaxed those starts. To find two states that a downhill path joins, one charge's structure is then given the other charge and relaxed. Each method relaxed both states at those spins, and followed each along the line through the minima, with closed shells kept unpolarised. Lower electronic states were searched for at both minima's structures, and not at the other points. The points take a looser SCF tolerance than the default, which moved a test's energy by under 0.2 meV. Where the carrier leaves its orbital on the defect, the difference of the two curves is extended as a straight line. Levels have Kumagai and Oba's correction (Phys. Rev. B 89, 195205), and count from that method's own band edges. Cross-sections follow Alkauskas, Yan and Van de Walle (Phys. Rev. B 90, 075202), on each method's anharmonic curves. All take HSE06's electron–phonon coupling with the bands within 26 meV of the edge, uncorrected for the cell's charge, and a point charge's Sommerfeld factor at HSE06's harmonic mean mass. That analysis is by our own code. There is no spin–orbit coupling, dispersion term, vibrational entropy or narrowing of the gap by vibrations.", "lab_check": {"result": "This kind missed most of the marks that were set before it was compared with measurements. Only its levels passed. The figures are HSE06's, mostly for Si, Ge and GaN, and no gate oxide or silicon nitride was checked.", "levels": "Passed in HSE06 and DD-r²SCAN, and missed in the other two. 55 of 57 were found, and missed by 0.13 eV on average (10% of the gap), and by up to 0.67. DD-r²SCAN's missed by 0.13, HISS's by 0.18 and r²SCAN's by 0.28. Differences within a host missed by 0.14 eV, which is 90% of their mean size, though those over 0.2 eV had the right sign in 93% of pairs. The only three in oxides (Ga₂O₃ and ZnO) were all about 0.4 eV too shallow (34 to 71% of their depth). HSE06's gaps of GaN and AlN are 8% too narrow, and the other hybrids' 5 to 16% too wide. Oxides' gaps may be further off.", "relaxation_energies": "Missed. 20 were too large by 0.17 eV on average (53% of the measured mean), as an offset and not a factor, and the other hybrids' were larger still. In GaN about 0.07 eV of that comes from how the measured ones are defined. Changes within a host were good to 28%, and those over 0.1 eV had the right sign in 96% of pairs. Ten phonon energies were 37% too low, largely as they leave out the ions beyond the cell.", "light": "Missed. All 16 energies were too low, by 0.45 eV on average (17%; DD-r²SCAN's missed by 12% and HISS's by 11%) and by up to 1.3 in ZnO, though changes over 0.2 eV within a host all had the right sign. Ten widths in GaN were within 11% on average, but their order was unreliable.", "cross_sections": "Missed badly. 30 of 44 got a value. The 16 that release under three times their relaxation energy were off by a median factor of 10, and by up to 10⁵. The other 14 were off by a median factor of about 6,000, and by up to 10¹⁰ or more, nearly all too low, as were all 7 at attractive centres.", "barriers": "Missed. The cross-sections' own had a value for only 11, which missed by 0.02 eV on average, or as much as their size. Of the 16 classical barriers on the curves, 8 were under 0.1 eV, and the rest were 0.12 to 2.3 eV. So a high barrier or a small cross-section here doesn't show that the real capture is slow."}, "known_error": "A random sample, of 69 levels of 25 defects, was repeated in HSE06 in a cell about twice as large, at one k-point. In gaps over 2 eV the levels moved by 0.3% of the gap on average, the relaxation energies by 1.5% of their mean and the barriers by 5% of theirs. In narrower gaps those were 1.3%, 7% and 27%, the last mostly in a few cases. Cross-sections typically moved under twofold, but at worst by over 10⁵ (in Ge). By the later, fuller set of those repeats, about one in nine distances between the minima, and one in seven Huang–Rhys factors, moved by 10% or more. Searching 26 crossings in all coordinates changed their barriers by about 20% of their mean, and lowered 5 by over 0.1 eV. In a small cell, VASP's HSE06 repeated 172 sums of the two relaxation energies to 0.3% of their mean in the wider gaps, and to 0.5% in the narrower. In one more it ended in another electronic state, and was 55% higher. A barrier that rests on an extended curve is rough. Searching 61 defects again, with three times the random moves, found a lower state at 7 of their 183 stable charges (4%).", "definitions": "Q is the mass-weighted distance along the straight line from the higher charge's minimum (x = 0) to the lower's (x = 1). A charge's relaxation energy is its energy at the other's structure above its own minimum. Its phonon energy is from the cell's curvature along Q about that minimum, and its Huang–Rhys factor counts the phonons in its relaxation. A barrier on the curves is the least classical energy at which the two states meet, with the carrier at its band's edge. Tunnelling or a crossing off the line can make a real activation energy far lower, and a repulsive centre's field adds to it. Marcus's is (released − λ)²/4λ, for the mean relaxation energy λ, where the two are within twofold. A capture is inverted if it releases more than the final charge's relaxation energy. Light's energies are vertical ones, between the level and that band's edge. They're given where they lie in the gap and both charges keep the carrier on the defect, and don't show that it glows. A width is at half height, for a Gaussian. It takes one vibration along the line for all those in the cell, and so is narrower than they would give wherever soft and stiff ones both take part. A cross-section is for direct capture by many phonons alone, into one final structure, and is the coefficient over √(3kT/m), with the density-of-states mass. It leaves out capture through excited or hydrogen-like states, other vibrations, Auger capture and light, so a real one can be far larger. The carrier is taken to be in its band, though many oxides trap holes by themselves. A host's atom between the sites, with an empty site beside it, has sometimes just swung aside by about 1 Å, with its bonds whole. A small v is a vacancy.", "notes_with_values_in_HSE06_unless_they_name_another_method": ["Some of these results are doubtful; see the notes after them."], "band_gap_eV": {"HSE06": 1.09, "DD-r²SCAN": 1.1, "HISS": 1.35, "r²SCAN": 0.77}, "level_above_valence_band_eV": {"HSE06": 0.4, "DD-r²SCAN": 0.35, "HISS": 0.55, "r²SCAN": 0.24}, "distance_between_the_minima_u½Å": {"HSE06": 3.17, "DD-r²SCAN": 2.73, "HISS": 2.18, "r²SCAN": 1.77}, "longest_move_of_an_atom_Å": {"HSE06": 0.17, "DD-r²SCAN": 0.15, "HISS": 0.12, "r²SCAN": 0.11}, "states": [{"charge": 0, "net_spin_μB": 1, "structure_in_HSE06": "One B lies on a 4-fold site of Si, with 4 Ge at 2.07 to 2.19 Å. A 4-fold site of Si is empty, 3.95 Å from the B.", "relaxation_energy_eV": {"HSE06": 0.11, "DD-r²SCAN": 0.08, "HISS": 0.12, "r²SCAN": 0.04}, "phonon_energy_meV": {"HSE06": 10, "DD-r²SCAN": 10, "HISS": 15, "r²SCAN": 10}, "Huang_Rhys_factor": {"HSE06": 11.0, "DD-r²SCAN": 8.1, "HISS": 8.3, "r²SCAN": 3.6}}, {"charge": -1, "net_spin_μB": 2, "structure_in_HSE06": "One B lies on a 4-fold site of Si, with 4 Ge at 2.08 to 2.19 Å. A 4-fold site of Si is empty, 3.94 Å from the B.", "relaxation_energy_eV": {"HSE06": 0.14, "DD-r²SCAN": 0.11, "HISS": 0.12, "r²SCAN": 0.06}, "phonon_energy_meV": {"HSE06": 11, "DD-r²SCAN": 12, "HISS": 15, "r²SCAN": 13}, "Huang_Rhys_factor": {"HSE06": 13.0, "DD-r²SCAN": 9.9, "HISS": 8.3, "r²SCAN": 4.7}}], "electron_capture": {"reaction": "B_Si–v_Si(0) + e⁻ → B_Si–v_Si(-1)", "centre": "neutral", "energy_released_eV": {"HSE06": 0.7, "DD-r²SCAN": 0.74, "HISS": 0.8, "r²SCAN": 0.53}, "barrier_rests_on_an_extended_curve_in": "HSE06, DD-r²SCAN and r²SCAN", "barrier_on_the_curves_eV": {"HSE06": 0.5, "DD-r²SCAN": 0.81, "HISS": "not found, as too few points count", "r²SCAN": 0.8}, "Marcus's_barrier_eV": {"HSE06": 0.65, "DD-r²SCAN": 1.05, "HISS": 0.93, "r²SCAN": 1.23}, "emitted_light_eV": {"HSE06": 0.55, "DD-r²SCAN": 0.63, "HISS": 0.68, "r²SCAN": 0.48}, "its_width_at_0_K_eV": {"HSE06": 0.1, "DD-r²SCAN": 0.09, "HISS": 0.1, "r²SCAN": 0.07}, "absorbed_light_that_frees_the_carrier_eV": {"HSE06": 0.8, "DD-r²SCAN": 0.83, "HISS": 0.93, "r²SCAN": 0.57}, "doubts_on_the_cross_section": "In HSE06 the capture releases over three times its relaxation energy, where one vibration gives far too little, and other routes usually take over.", "direct_multiphonon_cross_section_at_300_K_cm²": {"HSE06": 4.6e-22, "DD-r²SCAN": "under 1e-24", "r²SCAN": "under 1e-24"}, "in_HSE06": {"coupling_eV_per_u½Å": 0.0049, "coupling_taken_at": "B_Si–v_Si(-1)", "Sommerfeld_factor_at_300_K": 1.0, "coefficient_at_300_K_cm³_per_s": 9.4e-15, "cross_section_cm²": {"150 K": "under 1e-24", "450 K": 5.9e-20}, "its_activation_energy_near_300_K_eV": 0.35}}, "hole_capture": {"reaction": "B_Si–v_Si(-1) + h⁺ → B_Si–v_Si(0)", "centre": "attractive", "energy_released_eV": {"HSE06": 0.4, "DD-r²SCAN": 0.35, "HISS": 0.55, "r²SCAN": 0.24}, "barrier_rests_on_an_extended_curve_in": "HSE06, DD-r²SCAN, HISS and r²SCAN", "barrier_on_the_curves_eV": {"HSE06": "0.2 to 0.4, by where the extension begins", "DD-r²SCAN": "0.3 to 0.5, by where the extension begins", "HISS": 0.37, "r²SCAN": 0.34}, "Marcus's_barrier_eV": {"HSE06": 0.15, "DD-r²SCAN": 0.16, "HISS": 0.36, "r²SCAN": 0.19}, "emitted_light_eV": {"HSE06": 0.29, "DD-r²SCAN": 0.27, "HISS": 0.42, "r²SCAN": 0.2}, "its_width_at_0_K_eV": {"HSE06": 0.06, "DD-r²SCAN": 0.05, "HISS": 0.1}, "absorbed_light_that_frees_the_carrier_eV": {"HSE06": 0.54, "DD-r²SCAN": 0.47, "HISS": 0.67, "r²SCAN": 0.3}, "doubts_on_the_cross_section": "An attractive centre often captures much faster through its hydrogen-like states.", "direct_multiphonon_cross_section_at_300_K_cm²": {"HISS": 2e-18, "r²SCAN": 2.8e-17}, "in_HSE06": {"coupling_eV_per_u½Å": 0.015, "coupling_taken_at": "B_Si–v_Si(0)", "Sommerfeld_factor_at_300_K": 5.4}}, "agreement_between_methods": {"the_level_lies": {"in the gap's lower half": "HSE06, DD-r²SCAN, HISS and r²SCAN"}, "the_electron's_capture_is": {"inverted": "HSE06, DD-r²SCAN, HISS and r²SCAN"}, "the_hole's_capture_is": {"inverted": "HSE06, DD-r²SCAN, HISS and r²SCAN"}, "range_of_λ_among_the_hybrids_as_percent_of_its_mean": 22}, "atoms_in_HSE06": {"orbital_that_takes_the_carrier": "By Löwdin's projections at x = 0.5 and one k-point, which can make like atoms differ, it has 24% on Ge5 (mostly p) and 21% on Ge3 (mostly p), and 17% on the half of the atoms that is furthest from the defect.", "bonds_and_near_distances_that_change_most_Å_from_0_to_-1": ["Ge3–Ge5 3.307 → 3.532", "Ge1–Ge7 4.156 → 3.970", "Ge3–Ge7 3.702 → 3.532", "Ge5–Ge7 3.71 → 3.55", "Si1–Ge5 2.487 → 2.424", "Ge3–Si2 2.485 → 2.424", "Si1–Ge8 2.472 → 2.430", "Si2–Ge9 2.460 → 2.418", "Si4–Ge9 2.436 → 2.411", "Si3–Ge8 2.436 → 2.411"], "shortest_distances_between_a_vacancy's_neighbours_Å": ["Ge–Ge 3.31 → 3.53 (3.92 in the perfect crystal)", "Ge–Ge 3.70 → 3.53 (3.92 in the perfect crystal)", "Ge–Ge 3.71 → 3.55 (3.92 in the perfect crystal)", "Ge–Ge 4.07 → 3.97 (3.92 in the perfect crystal)", "Ge–Ge 4.16 → 3.97 (3.92 in the perfect crystal)", "Ge–Ge 4.27 → 4.21 (3.92 in the perfect crystal)"], "columns": "atom | place at x = 0, in Å from the defect's middle | move to x = 1, in Å | moments at x = 0 and 1, in μB", "nearest_atoms": ["B1 | -1.39 1.40 -0.02 | 0.00 -0.01 -0.01 | 0.00 0.00", "Ge1 | -0.35 0.35 1.43 | 0.04 -0.04 -0.04 | 0.00 0.00", "Ge2 | -2.62 0.13 -1.21 | -0.01 0.00 -0.03 | 0.00 0.00", "Ge3 | 2.56 -2.76 1.18 | 0.10 0.10 0.07 | 0.06 0.31", "Ge4 | -0.14 2.63 -1.23 | 0.00 -0.01 -0.01 | 0.00 0.00", "Ge5 | 0.21 -2.75 -1.15 | -0.08 0.10 -0.07 | 0.05 0.32", "Ge6 | -2.64 2.63 1.30 | 0.01 -0.01 -0.02 | 0.00 0.00", "Ge7 | 2.73 -0.04 -1.33 | -0.09 -0.10 0.10 | 0.40 0.32", "Si1 | -1.26 -1.34 -2.58 | -0.08 -0.02 -0.08 | 0.00 0.06", "Si2 | 4.04 -1.41 2.65 | 0.09 -0.02 0.08 | 0.00 0.06", "Ge8 | -2.68 -2.75 -4.03 | -0.05 0.00 -0.05 | 0.00 0.03", "Ge9 | 5.48 -2.78 4.10 | 0.06 0.00 0.05 | 0.00 0.03", "Si3 | -4.11 -1.40 -5.48 | -0.03 0.00 -0.03 | 0.00 0.02", "Si4 | 6.90 -1.40 5.53 | 0.03 0.00 0.03 | 0.00 0.02"]}, "curves_in_HSE06": {"columns": "x | Q in u½Å | the cell's energy in eV above its own minimum, of B_Si–v_Si(0) | of B_Si–v_Si(-1). Brackets mark a point that the curve leaves out, as one charge's electrons are changing their state there or before it, and a dash one that wasn't obtained.", "points": ["-4.19 | -13.28 | 2.668 | –", "-3.21 | -10.19 | 1.436 | –", "-2.19 | -6.93 | 0.622 | –", "-1.10 | -3.48 | 0.149 | (0.564)", "0.00 | 0.00 | 0.000 | 0.144", "0.25 | 0.79 | 0.007 | 0.082", "0.50 | 1.58 | 0.028 | 0.037", "0.75 | 2.38 | 0.062 | 0.009", "1.00 | 3.17 | 0.106 | 0.000", "1.96 | 6.22 | (0.255) | 0.149", "2.92 | 9.26 | – | 0.610", "3.88 | 12.31 | – | 1.400", "4.91 | 15.57 | – | 2.598"]}, "host_crystal": {"primitive_cell_Å": ["2.7734 -2.7734 0.0000", "-2.7734 0.0000 -2.7734", "2.7734 2.7734 0.0000"], "supercell_matrix": [[3, 6, 3], [3, 0, 3], [3, 0, -3]], "nearest_image_Å": 16.6, "means_over_directions_in_HSE06": {"optical_permittivity": 12.37, "static_permittivity": 12.4}, "masses_of_one_band_and_valley_in_HSE06": {"electron": {"density_of_states": 0.33, "harmonic_mean": 0.26}, "hole": {"density_of_states": 0.46, "harmonic_mean": 0.16}}}, "notes_on_the_results": {"notes_with_values_in_HSE06_unless_they_name_another_method": ["B_Si–v_Si(-1) has parallel spins that are shared among several atoms, which a hybrid's single determinant may favour too much.", "In r²SCAN the carrier changes its orbital on the defect between the minima. The curves keep to one orbital, so barriers beyond that change are less sure."]}, "run_times": ["HSE06 relaxation and search for lower electronic states in our DFT code, 3 runs (215 atoms): 41 to 50 s each on one H100.", "HSE06 in our DFT code: both charges' relaxations, the points of both curves, and the searches for lower electronic states (215 atoms): 408 s on one H100.", "HSE06 relaxation of the perfect supercell, and band edges in the primitive cell, in our DFT code (216 atoms): 20 s on one H200.", "HSE06 electron–phonon couplings with the band edges in our DFT code (215 atoms): 396 s on one H100.", "DD-r²SCAN in our DFT code: both charges' relaxations, the points of both curves, and the searches for lower electronic states (215 atoms): 685 s on one H100.", "DD-r²SCAN relaxation of the perfect supercell, and band edges in the primitive cell, in our DFT code (216 atoms): 28 s on one H200.", "HISS in our DFT code: both charges' relaxations, the points of both curves, and the searches for lower electronic states (215 atoms): 530 s on one H100.", "HISS relaxation of the perfect supercell, and band edges in the primitive cell, in our DFT code (216 atoms): 24 s on one H200.", "r²SCAN in our DFT code: both charges' relaxations, the points of both curves, and the searches for lower electronic states (215 atoms): 3,746 s on 32 vCPUs (AMD EPYC 9755).", "r²SCAN relaxation of the perfect supercell, and band edges in the primitive cell, in our DFT code (216 atoms): 45 s on 32 vCPUs (AMD EPYC)."]}